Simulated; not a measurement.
{"formula": "NaBaPdH3", "space_group": "P6_3/mmc", "property": "point defect", "of": {"defect": "Ba vacancy"}, "method": {"name": "r²SCAN supercell at one k-point, searched from several starting structures in PBEsol, corrected for its size, and set against HSE06's band edges", "program": "VASP 6.6.1, with our DFT code for the band edges and the permittivity, and pydefect 0.10.1 for the correction"}, "notes": ["Charges from +4 to −2 were calculated, in a supercell of 72 atoms whose images lie 10.5 Å apart. There, at one mean-value k-point, away from Γ, VASP relaxed 19 defect structures with PBEsol, and then, with r²SCAN, the best at each charge that the defect held. A relaxation stops, often at its first step in the second functional, once it is predicted to gain under 4 meV more in the first or 8 meV in the second, and that gain is counted. One that runs out of steps may have up to 50 meV left. The size correction (after Kumagai and Oba) uses a static permittivity of 12.8 to 17.0 by axis.", "The remaining notes are on the crystal's structure and ground state.", "The gap in r²SCAN is typically 20 to 30% too narrow, by our tests."], "caution": "Some of these results are doubtful; see the notes after them.", "values": {"stable_charges": null, "transition_levels": null, "formation_energy_with_fermi_level_at_valence_band_top_eV": null, "formation_energy_with_fermi_level_in_mid_gap_eV": null}, "structure": {"cell": {"a": 6.066, "c": 6.055}, "sites": [["Na", "2a", 0, 0, 0], ["Ba", "2c", "1/3", "2/3", 0.25], ["Pd", "2d", "1/3", "2/3", 0.75], ["H", "6h", 0.8312, 0.6624, 0.25]], "relaxed_in": "r²SCAN", "starting_structure": "a measured one from the Crystallography Open Database"}, "ground_state": {"method": "r²SCAN", "program": "our DFT code", "energy_above_hull_meV_per_atom": 0, "magnetic_order": "none"}, "notes_on_the_results": {"notes": ["The band edges are HSE06's, by our DFT code, 2.3 eV apart. Aligned by the mean electrostatic potential, HSE06's valence-band top lies 0.44 eV below r²SCAN's, and its conduction-band bottom 0.12 eV above r²SCAN's, whose gap is 1.78 eV with the supercell's settings. Unless it is said below, a deep level stays put while those edges move, so its depth changes by that edge's shift.", "The defect's levels aren't settled, since at a charge of +4, +3 and +2 the whole cell rearranged. Started from the same rearrangement, the perfect supercell gains nothing that matters in PBEsol, so the rearrangement is the defect's own, and reaches too far for this cell.", "The study goes on without counting those runs of the defect, so none of the numbers below is settled. That leaves no calculated state at a charge of +4 and +3, though one there may be stable. It may lie far lower, so any formation energy below may be far too high, and any charge beyond those that were calculated is a guess. As the Fermi level rises through the gap, the defect's charge goes from +2 to +1, then 0, then −1, then −2. (+2/+1) lies 0.39 eV above the valence-band top and 1.96 eV below the conduction-band bottom. (+1/0) lies 0.56 eV above the valence-band top and 1.78 eV below the conduction-band bottom. (0/−1) lies 0.94 eV above the valence-band top and 1.40 eV below the conduction-band bottom. (−1/−2) lies 1.15 eV above the valence-band top and 1.20 eV below the conduction-band bottom.", "At a charge of 0, one Na atom nearby moves 3.4 Å, into the empty site, and then has 5 Pd at 2.86 to 3.30 Å, 6 H at 2.86 to 3.48 Å and 1 Na at 3.15 Å. At a charge of −1, with one unpaired electron and 62% of the atoms' spin on two Pd, one Na atom nearby moves 3.5 Å, into the empty site, and then has 5 Pd at 2.98 to 3.34 Å, 10 H at 3.08 to 3.63 Å and 2 Na at 3.19 to 3.64 Å. At a charge of +1, with one unpaired electron and 66% of the atoms' spin on two Pd, one Na atom nearby moves 3.4 Å, into the empty site, and then has 2 H at 2.27 to 2.58 Å. At a charge of +2, one Na atom nearby moves 3.1 Å, into the empty site, and then has 4 H at 2.22 to 2.55 Å. At a charge of −2, one Na atom nearby moves 3.7 Å, into the empty site, and then has 5 Pd at 3.03 to 3.38 Å, 10 H at 3.22 to 3.66 Å and 3 Na at 3.31 to 3.55 Å.", "Formation energy, not settled: 2.08 eV with the Fermi level in mid-gap (1.39 eV at the valence-band top and −0.26 eV at the conduction-band bottom), with a chemical potential, counted from the element at 0 K, of −0.86 eV for Ba, in equilibrium with solid Ba₂PdH₄ from the Materials Project, solid BaPd₂ from the Materials Project and solid NaH from the Materials Project. By these energies the crystal can't form from H₂ at 1000 K and 1 bar (−0.71 eV for H), so the growth that needs the least of that gas is taken, whether or not it is the best. Where the energy is below zero, the defect would form until it had moved the Fermi level.", "At a charge of −1 the defect can capture an electron from the conduction-band bottom, which frees 1.20 eV. Its luminescence isn't settled, since its levels aren't, so these numbers are only for information. The atoms then move, by 3.3 amu^½ Å in mass-weighted distance, and give 0.40 eV to phonons, so the emission peaks at 0.79 eV. Of that relaxation, 0.19 eV is the correction for the cell's size, mostly for the ions' polarisation beyond it. The motion and its forces are only those within the cell. By the forces that set off that motion, the phonons' mean energy is 77 meV, and so the Huang–Rhys factor is 5.2. That makes the band 0.42 eV wide at half its height in the cold, and 0.44 eV at 300 K. The two states' parabolas cross 0.39 eV up, which is the classical barrier to capture without light. Any error in HSE06's gap passes into these energies.", "At a charge of +4, +3 and +2 at least one starting structure didn't settle, or rearranged the whole cell, and is left out.", "These further numbers aren't settled. States at a charge of +4, +3 and +2 aren't counted, since the whole cell rearranged. If they are counted, then by r²SCAN's own states, at +4, +3, +2, +1, 0, −1 and −2, (+4/+2) lies 0.08 eV above the valence-band top, (+2/0) lies 0.68 eV above the valence-band top and the uncounted state at a charge of +3 misses being stable by 0.78 eV. A carrier in a wide orbital is counted from its band edge there, and moves with it from r²SCAN to HSE06. The energy of so spread a hole depends on the cell. At its one k-point, the perfect crystal's highest filled level lies 0.24 eV below the valence-band top.", "At a charge of 0, −1, +2 and −2 it has in effect become Na on Ba's site beside a vacancy of Na. No barrier to that change was calculated, so a plain vacancy may persist, with other levels. Only the nearest neighbours are listed, so longer bonds may be left out."], "on_the_method": {"known_error": "This sort of defect wasn't checked systematically, but donors' levels deeper than 0.1 eV were 0.4 eV from measured ones on average, and anion vacancies' 0.6 eV; formation energies were 0.5 eV off for Schottky and Frenkel pairs, nearly all in halides, and a like calculation of neutral oxygen vacancies was 0.8 eV off."}}, "run_times": {"this_property": ["Our DFT code, r²SCAN single point (12 atoms, 4×4×4 k-mesh): 4 s on 4 vCPUs (AMD EPYC).", "Our DFT code, HSE06 single point with band energies (12 atoms, 4×4×4 k-mesh, bands at 4 k-points): 53 s on 16 vCPUs (Intel Xeon).", "Our DFT code, r²SCAN single point with band energies (12 atoms, 5×5×5 k-mesh, bands at 4 k-points): 11 s on 4 vCPUs (Intel Xeon).", "Our DFT code, r²SCAN DFPT Γ-point phonons, permittivity and Born charges with their ground state (12 atoms, 5×5×5 k-mesh, further k-points of its own for the field's response): 29 s on 16 vCPUs (Intel Xeon).", "Our DFT code, r²SCAN DFPT Γ-point phonons with their ground state (12 atoms, 7×7×7 k-mesh): 37 s on 16 vCPUs (Intel Xeon).", "pydefect, finite-size charge corrections, 28 runs: 1 to 7 s each on 4 vCPUs, summing to 64 s.", "Its runs, timed or not, include those on the perfect crystal, and any on an element, but not those behind its hull of competing phases."]}}